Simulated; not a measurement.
{"formula": "SrGaSn2", "space_group": "C2/c", "property": "orbital make-up of the electronic states", "method": {"name": "r²SCAN, with Löwdin's projections of the states", "program": "our DFT code", "known_error": "In our tests on 61 crystals, our DFT code and VASP agreed within 0.05 eV on a centre and 1 point on a share nine times in ten, but another choice of orbitals often changes a share by 10 to 60% of itself, and typically moves a centre by 0.1 eV, or by 0.3 for an early metal's d and 0.7 for a metal's p."}, "notes": ["Our DFT code projects the states on free atoms' orbitals, made orthogonal by Löwdin's method, and our own script averages over energy, so counts and shares are approximate.", "A shell's centre is the mean energy of the middle 80% of its filled states, over all its element's atoms, and its marks are the means around their 10% and 90% points. Its count includes its share of the bonds, so a formally empty shell has one too.", "Energies are from the Fermi level, and states are counted down to −17 eV. A shell may have gaps between its marks, so its centre is a mean and needn't be a level. Weight in a distant band can pull a mark far out, and the centre too.", "Densities of states are of both spins, and are converged to about 5%, except beside narrow peaks and in dips. Those at the Fermi level are averaged over about 0.1 eV, so beside a steep edge they take in its tail.", "The rest of the states lies in shells that aren't named, such as most elements' outer s, or in no orbital, as between the atoms. Most metals' empty p shells aren't projected on, so their neighbours' counts and shares take in part of that weight.", "The empty d shell of Sr is projected on for the shares, and not for the counts.", "The d shell of Sr is wide enough to take in part of the neighbours' states, so its weight at the Fermi level can be too high.", "These states are calculated without spin–orbit coupling, which would split Sn 5p.", "The remaining notes are on the crystal's structure and ground state.", "r²SCAN puts grey tin, the reference for Sn, about 0.1 eV per atom too far below white tin, the metal (against the real difference in Mehl et al., arXiv:2010.07168). So a metal's formation energy can be about 0.1 eV too high for each Sn atom, as our fit to measured intermetallics also finds, with a wide scatter. That changes its energy above the hull only where elemental Sn is a competing phase."], "values": {"filled_shells": {"Ga 4s": {"electrons_per_atom": 1.2, "centre_eV": -6.28, "lower_mark_eV": -9.6, "upper_mark_eV": -2.3}, "Ga 4p": {"electrons_per_atom": 2.3, "centre_eV": -3.16, "lower_mark_eV": -8.2, "upper_mark_eV": -0.5}, "Sn 5s": {"electrons_per_atom": 1.5, "centre_eV": -6.89, "lower_mark_eV": -9.5, "upper_mark_eV": -2.2}, "Sn 5p": {"electrons_per_atom": 2.8, "centre_eV": -2.48, "lower_mark_eV": -6.6, "upper_mark_eV": -0.5}}, "states_at_the_fermi_level_per_eV_per_atom": 0.44, "mean_states_per_eV_per_atom_in_ranges_from_the_fermi_level": {"−1.5 to 0 eV": 0.52, "−0.3 to 0 eV": 0.51, "0 to 0.3 eV": 0.43, "0 to 1.5 eV": 0.35}, "shares_at_the_fermi_level_percent": {"Sn 5p": 53, "Sr 4d": 18, "Ga 4p": 16, "Sn 5s": 7, "Ga 4s": 3, "the rest": 4}, "states_at_the_fermi_level_per_eV_per_atom_of_its_element": {"Sr 4d": 0.31, "Ga 4s": 0.056, "Ga 4p": 0.28, "Sn 5s": 0.063, "Sn 5p": 0.46}}, "structure": {"cell": {"a": 6.256, "b": 12.781, "c": 6.288, "beta": 117.06}, "sites": [["Sr", "4e", 0, 0.134, 0.25], ["Ga", "4e", 0, 0.737, 0.25], ["Sn", "8f", 0.1553, 0.3983, 0.1281]], "relaxed_in": "r²SCAN", "starting_structure": "a calculated one from the Alexandria database"}, "ground_state": {"method": "r²SCAN", "program": "our DFT code", "energy_above_hull_meV_per_atom": 80, "magnetic_order": "none"}, "notes_on_the_results": {"notes": ["Within 1.5 eV of the Fermi level the density of states, per eV and atom and averaged over about 0.1 eV, is highest (0.60) at −1.00 eV. It stays above half of that from −2.83 to +0.38 eV, which reaches beyond those 1.5 eV. Within 1.5 eV of the Fermi level it is lowest (0.17) at +0.60 eV."]}, "run_times": {"this_property": ["Our DFT code, r²SCAN single point with density of states, 2 runs (8 atoms, 7×7×7 k-mesh, 2,028-point k-mesh for the density of states): 48 to 57 s each on 16 vCPUs (AMD EPYC).", "Of these, the runs added for the analysis of the shells (methods run: r²SCAN) used 15 vCPU-minutes.", "Of these, the runs added for the analysis of the Fermi level (methods run: r²SCAN) used 13 vCPU-minutes.", "A calculation may also rest on runs that weren't added for it."]}}